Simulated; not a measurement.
{"formula": "Y3Cu4Ge2Si2", "space_group": "Immm", "property": "Bader charges", "method": {"name": "r²SCAN, with Bader's analysis of the density", "program": "our DFT code", "known_error": "In our tests on over 100 crystals, our DFT code's and VASP's mean charges of an element differed by 0.01 e in the median, and by about 0.3 e at most, in perchlorates, where our DFT code's match a calculation with all the electrons."}, "notes": ["A Bader charge is not an oxidation state: in a salt it's usually smaller, and in an alloy it also counts how the atoms share the space.", "Our own script averages the atoms' charges, and gives any maximum of the density on a bond between two like atoms of a non-metal or metalloid to those atoms.", "Electrons between the atoms, as in an electride, count as an atom's unless the density has a maximum there."], "values": {"mean_charges_e": {"Y": 1.66, "Cu": -0.29, "Ge": -1.21, "Si": -0.69}, "mean_basin_volumes_Å3": {"Y": 14.9, "Cu": 14.6, "Ge": 23.4, "Si": 19.0}}, "structure": {"cell": {"a": 4.133, "b": 6.577, "c": 13.806}, "sites": [["Y", "2a", 0, 0, 0], ["Y", "4j", 0.5, 0, 0.3698], ["Cu", "8l", 0, 0.3106, 0.3256], ["Ge", "4h", 0, 0.1919, 0.5], ["Si", "4i", 0, 0, 0.2166]], "relaxed_in": "r²SCAN", "starting_structure": "a calculated one from the Open Quantum Materials Database"}, "ground_state": {"method": "r²SCAN", "program": "our DFT code", "energy_above_hull_meV_per_atom": 14, "magnetic_order": "none"}, "run_times": {"this_property": ["Our DFT code, r²SCAN single point with Bader charges (11 atoms, 480 k-points): 42 s on 4 vCPUs (AMD EPYC)."]}}